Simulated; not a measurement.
{"material": "amorphous Be₀.₉Ca₀.₁O₁ on 4H-SiC", "family": "amorphous insulators on GaN and silicon carbide", "design": {"channel": "4H-SiC", "host": "Be", "guest": "Ca", "share": 0.1, "nitrogen": 0}, "what": "one periodic stack of amorphous Be₀.₉Ca₀.₁O₁ and 4H-SiC(0001), with two interfaces", "formula": "Be62Ca7C120H24O81Si120", "method": "Quenched from the melt with the learned potential PET-MAD, and partly relaxed in r²SCAN with the channel's inner planes held. The barriers use this stack's line-up, HSE06 edges for the channel, and dielectric-dependent PBE0 edges for the vibrating glass. The channel is two mirrored halves, whose backs are capped with hydrogen and face each other across a gap.", "check_against_measurements": {"summary": "Barriers for holes were compared with 18 photoemission values from three groups, mostly of simple oxides on GaN. A change of insulator within one group's values was 0.63 eV off, against 1.03 eV for predicting no change, but among the metal oxides alone it was hardly better than predicting no change. Barriers for electrons failed the same check (1.6 eV off, no better than no change), and oxynitrides, the interface's own dipole and the other properties are unchecked.", "properties": {"barrier for holes": {"bar": "missed, with an error in a change of 0.63 eV, where 0.5 was allowed and predicting no change gives 1.03", "least_change_taken_as_resolved": "0.65 eV"}}, "failed": {"barrier for electrons": "an error in a change of 1.63 eV, against a bar of 0.50 and 1.60 for predicting no change"}}, "known_limit": "Against 12 measured cases on GaN and SiC, ten of this method's conduction edges were within about 0.8 eV, as often high as low. MgO's was about 3 eV too low, and that of an oxide of Al and Ti 1.5 eV too high. So a change in the barrier for electrons between insulators was no better than predicting none.", "caveats": ["By our own rule, a cell is partly crystallised if its cations' strongest Bragg peak is over half a perfect crystal's. Glassy ones have 0.15 to 0.4 of it, and some lie between.", "The hybrid's gaps of these glasses can miss those of real films by about 2 eV either way. Silica's is 9.9 eV against a measured 8.9 (Afanas'ev and Stesmans, 2000), and MgO's barriers on GaN are 2.3 eV for holes and 0.1 for electrons, against a measured 1.2 and 2.8 (Supardan and colleagues, 2019)."], "quench_ps": 14.1, "partly_crystallised": false, "strongest_bragg_peak_of_the_cations": 0.271, "barriers_ev": {"electrons": 1.388, "holes": 3.205}, "r2scan_gap_at_one_k_point_ev": 2.565, "largest_force_left_ev_angstrom": 0.058, "structure_from_learned_potential": {"lattice_angstrom": [[9.228, 5.328, 0.0], [-9.228, 5.328, 0.0], [0.0, 0.0, 44.194]], "sites_fractional": [["Si", 0.0008, 0.5145, 0.619], ["Si", 0.169, 0.8391, 0.6194], ["Si", 0.9898, 0.0002, 0.621], ["Si", 0.1689, 0.3436, 0.621], ["Si", 0.3364, 0.6718, 0.6185], ["Si", 0.3308, 0.1637, 0.6225], ["Si", 0.4971, 0.5039, 0.6181], ["Si", 0.6628, 0.8403, 0.6197], ["Si", 0.494, 0.9995, 0.62], ["Si", 0.6771, 0.3376, 0.6214], ["Si", 0.8255, 0.6652, 0.619], ["Si", 0.8292, 0.1668, 0.6216], ["C", 0.1704, 0.6729, 0.605], ["C", 0.332, 0.003, 0.6048], ["C", 0.1641, 0.1699, 0.6085], ["C", 0.332, 0.503, 0.6043], ["C", 0.4989, 0.8375, 0.6046], ["C", 0.5022, 0.3347, 0.6085], ["C", 0.6644, 0.6726, 0.6054], ["C", 0.8297, 0.0039, 0.6051], ["C", 0.6641, 0.1667, 0.6069], ["C", 0.8322, 0.5042, 0.6041], ["C", 0.9973, 0.8345, 0.6073], ["C", 0.9974, 0.3389, 0.6083], ["Si", 0.1675, 0.6678, 0.5627], ["Si", 0.3332, 0.0006, 0.5629], ["Si", 0.1663, 0.1672, 0.5643], ["Si", 0.3328, 0.5002, 0.5624], ["Si", 0.5, 0.8342, 0.5626], ["Si", 0.5005, 0.3328, 0.5642], ["Si", 0.6665, 0.6681, 0.5628], ["Si", 0.8326, 0.0009, 0.563], ["Si", 0.6661, 0.1665, 0.5636], ["Si", 0.8328, 0.5004, 0.5624], ["Si", 0.9995, 0.8336, 0.5636], ["Si", 0.9993, 0.3339, 0.564], ["C", 0.1667, 0.5, 0.549], ["C", 0.3333, 0.8333, 0.549], ["C", 0.1667, 1.0, 0.549], ["C", 0.3333, 0.3333, 0.549], ["C", 0.5, 0.6667, 0.549], ["C", 0.5, 0.1667, 0.549], ["C", 0.6667, 0.5, 0.549], ["C", 0.8333, 0.8333, 0.549], ["C", 0.6667, 1.0, 0.549], ["C", 0.8333, 0.3333, 0.549], ["C", 0.0, 0.6667, 0.549], ["C", 0.0, 0.1667, 0.549], ["Si", 0.1667, 0.5, 0.5061], ["Si", 0.3333, 0.8333, 0.5061], ["Si", 0.1667, 1.0, 0.5061], ["Si", 0.3333, 0.3333, 0.5061], ["Si", 0.5, 0.6667, 0.5061], ["Si", 0.5, 0.1667, 0.5061], ["Si", 0.6667, 0.5, 0.5061], ["Si", 0.8333, 0.8333, 0.5061], ["Si", 0.6667, 1.0, 0.5061], ["Si", 0.8333, 0.3333, 0.5061], ["Si", 0.0, 0.6667, 0.5061], ["Si", 0.0, 0.1667, 0.5061], ["C", 0.1667, 0.6667, 0.4919], ["C", 0.3333, 0.0, 0.4919], ["C", 0.1667, 0.1667, 0.4919], ["C", 0.3333, 0.5, 0.4919], ["C", 0.5, 0.8333, 0.4919], ["C", 0.5, 0.3333, 0.4919], ["C", 0.6667, 0.6667, 0.4919], ["C", 0.8333, 0.0, 0.4919], ["C", 0.6667, 0.1667, 0.4919], ["C", 0.8333, 0.5, 0.4919], ["C", 0.0, 0.8333, 0.4919], ["C", 0.0, 0.3333, 0.4919], ["Si", 0.1667, 0.6667, 0.4492], ["Si", 0.3333, 0.0, 0.4492], ["Si", 0.1667, 0.1667, 0.4492], ["Si", 0.3333, 0.5, 0.4492], ["Si", 0.5, 0.8333, 0.4492], ["Si", 0.5, 0.3333, 0.4492], ["Si", 0.6667, 0.6667, 0.4492], ["Si", 0.8333, 0.0, 0.4492], ["Si", 0.6667, 0.1667, 0.4492], ["Si", 0.8333, 0.5, 0.4492], ["Si", 0.0, 0.8333, 0.4492], ["Si", 0.0, 0.3333, 0.4492], ["C", 1.0, 0.5, 0.435], ["C", 0.1667, 0.8333, 0.435], ["C", 0.0, 0.0, 0.435], ["C", 0.1667, 0.3333, 0.435], ["C", 0.3333, 0.6667, 0.435], ["C", 0.3333, 0.1667, 0.435], ["C", 0.5, 0.5, 0.435], ["C", 0.6667, 0.8333, 0.435], ["C", 0.5, 1.0, 0.435], ["C", 0.6667, 0.3333, 0.435], ["C", 0.8333, 0.6667, 0.435], ["C", 0.8333, 0.1667, 0.435], ["Si", 1.0, 0.5, 0.3922], ["Si", 0.1667, 0.8333, 0.3922], ["Si", 0.0, 0.0, 0.3922], ["Si", 0.1667, 0.3333, 0.3922], ["Si", 0.3333, 0.6667, 0.3922], ["Si", 0.3333, 0.1667, 0.3922], ["Si", 0.5, 0.5, 0.3922], ["Si", 0.6667, 0.8333, 0.3922], ["Si", 0.5, 1.0, 0.3922], ["Si", 0.6667, 0.3333, 0.3922], ["Si", 0.8333, 0.6667, 0.3922], ["Si", 0.8333, 0.1667, 0.3922], ["C", 0.1667, 0.6667, 0.3779], ["C", 0.3333, 0.0, 0.3779], ["C", 0.1667, 0.1667, 0.3779], ["C", 0.3333, 0.5, 0.3779], ["C", 0.5, 0.8333, 0.3779], ["C", 0.5, 0.3333, 0.3779], ["C", 0.6667, 0.6667, 0.3779], ["C", 0.8333, 0.0, 0.3779], ["C", 0.6667, 0.1667, 0.3779], ["C", 0.8333, 0.5, 0.3779], ["C", 0.0, 0.8333, 0.3779], ["C", 0.0, 0.3333, 0.3779], ["H", 0.1667, 0.6667, 0.3537], ["H", 0.3333, 0.0, 0.3537], ["H", 0.1667, 0.1667, 0.3537], ["H", 0.3333, 0.5, 0.3537], ["H", 0.5, 0.8333, 0.3537], ["H", 0.5, 0.3333, 0.3537], ["H", 0.6667, 0.6667, 0.3537], ["H", 0.8333, 0.0, 0.3537], ["H", 0.6667, 0.1667, 0.3537], ["H", 0.8333, 0.5, 0.3537], ["H", 0.0, 0.8333, 0.3537], ["H", 0.0, 0.3333, 0.3537], ["Si", 0.0075, 0.5053, 0.0003], ["Si", 0.1693, 0.8343, 0.0017], ["Si", 0.0043, 0.0022, 0.9987], ["Si", 0.1672, 0.3378, 0.999], ["Si", 0.3375, 0.6698, 0.0012], ["Si", 0.339, 0.1707, 0.0002], ["Si", 0.5073, 0.5001, 0.9975], ["Si", 0.6731, 0.8378, 0.0], ["Si", 0.5046, 0.9985, 0.9995], ["Si", 0.6683, 0.3389, 0.9971], ["Si", 0.842, 0.67, 0.0004], ["Si", 0.8368, 0.1677, 0.0018], ["C", 0.1712, 0.6685, 0.0158], ["C", 0.3381, 0.0017, 0.0137], ["C", 0.1703, 0.1714, 0.0131], ["C", 0.3384, 0.5011, 0.0123], ["C", 0.5041, 0.8341, 0.0148], ["C", 0.5047, 0.3366, 0.0144], ["C", 0.6711, 0.668, 0.0127], ["C", 0.8378, 0.0021, 0.0152], ["C", 0.6678, 0.1699, 0.0125], ["C", 0.8371, 0.5002, 0.0135], ["C", 0.0035, 0.8362, 0.015], ["C", 0.0025, 0.3365, 0.0146], ["Si", 0.1671, 0.6668, 0.0577], ["Si", 0.3344, 0.0003, 0.0568], ["Si", 0.167, 0.1677, 0.0563], ["Si", 0.3345, 0.4996, 0.0563], ["Si", 0.5006, 0.8336, 0.0572], ["Si", 0.5011, 0.3343, 0.0567], ["Si", 0.6672, 0.6666, 0.0563], ["Si", 0.8343, 0.0, 0.0571], ["Si", 0.6662, 0.1676, 0.0563], ["Si", 0.8336, 0.4995, 0.0565], ["Si", 0.0001, 0.8338, 0.0571], ["Si", 0.0006, 0.3339, 0.0571], ["C", 0.1667, 0.5, 0.0711], ["C", 0.3333, 0.8333, 0.0711], ["C", 0.1667, 1.0, 0.0711], ["C", 0.3333, 0.3333, 0.0711], ["C", 0.5, 0.6667, 0.0711], ["C", 0.5, 0.1667, 0.0711], ["C", 0.6667, 0.5, 0.0711], ["C", 0.8333, 0.8333, 0.0711], ["C", 0.6667, 1.0, 0.0711], ["C", 0.8333, 0.3333, 0.0711], ["C", 0.0, 0.6667, 0.0711], ["C", 0.0, 0.1667, 0.0711], ["Si", 0.1667, 0.5, 0.1139], ["Si", 0.3333, 0.8333, 0.1139], ["Si", 0.1667, 1.0, 0.1139], ["Si", 0.3333, 0.3333, 0.1139], ["Si", 0.5, 0.6667, 0.1139], ["Si", 0.5, 0.1667, 0.1139], ["Si", 0.6667, 0.5, 0.1139], ["Si", 0.8333, 0.8333, 0.1139], ["Si", 0.6667, 1.0, 0.1139], ["Si", 0.8333, 0.3333, 0.1139], ["Si", 0.0, 0.6667, 0.1139], ["Si", 0.0, 0.1667, 0.1139], ["C", 0.1667, 0.6667, 0.1282], ["C", 0.3333, 0.0, 0.1282], ["C", 0.1667, 0.1667, 0.1282], ["C", 0.3333, 0.5, 0.1282], ["C", 0.5, 0.8333, 0.1282], ["C", 0.5, 0.3333, 0.1282], ["C", 0.6667, 0.6667, 0.1282], ["C", 0.8333, 0.0, 0.1282], ["C", 0.6667, 0.1667, 0.1282], ["C", 0.8333, 0.5, 0.1282], ["C", 0.0, 0.8333, 0.1282], ["C", 0.0, 0.3333, 0.1282], ["Si", 0.1667, 0.6667, 0.1709], ["Si", 0.3333, 0.0, 0.1709], ["Si", 0.1667, 0.1667, 0.1709], ["Si", 0.3333, 0.5, 0.1709], ["Si", 0.5, 0.8333, 0.1709], ["Si", 0.5, 0.3333, 0.1709], ["Si", 0.6667, 0.6667, 0.1709], ["Si", 0.8333, 0.0, 0.1709], ["Si", 0.6667, 0.1667, 0.1709], ["Si", 0.8333, 0.5, 0.1709], ["Si", 0.0, 0.8333, 0.1709], ["Si", 0.0, 0.3333, 0.1709], ["C", 1.0, 0.5, 0.185], ["C", 0.1667, 0.8333, 0.185], ["C", 0.0, 0.0, 0.185], ["C", 0.1667, 0.3333, 0.185], ["C", 0.3333, 0.6667, 0.185], ["C", 0.3333, 0.1667, 0.185], ["C", 0.5, 0.5, 0.185], ["C", 0.6667, 0.8333, 0.185], ["C", 0.5, 1.0, 0.185], ["C", 0.6667, 0.3333, 0.185], ["C", 0.8333, 0.6667, 0.185], ["C", 0.8333, 0.1667, 0.185], ["Si", 1.0, 0.5, 0.2279], ["Si", 0.1667, 0.8333, 0.2279], ["Si", 0.0, 0.0, 0.2279], ["Si", 0.1667, 0.3333, 0.2279], ["Si", 0.3333, 0.6667, 0.2279], ["Si", 0.3333, 0.1667, 0.2279], ["Si", 0.5, 0.5, 0.2279], ["Si", 0.6667, 0.8333, 0.2279], ["Si", 0.5, 1.0, 0.2279], ["Si", 0.6667, 0.3333, 0.2279], ["Si", 0.8333, 0.6667, 0.2279], ["Si", 0.8333, 0.1667, 0.2279], ["C", 0.1667, 0.6667, 0.2422], ["C", 0.3333, 0.0, 0.2422], ["C", 0.1667, 0.1667, 0.2422], ["C", 0.3333, 0.5, 0.2422], ["C", 0.5, 0.8333, 0.2422], ["C", 0.5, 0.3333, 0.2422], ["C", 0.6667, 0.6667, 0.2422], ["C", 0.8333, 0.0, 0.2422], ["C", 0.6667, 0.1667, 0.2422], ["C", 0.8333, 0.5, 0.2422], ["C", 0.0, 0.8333, 0.2422], ["C", 0.0, 0.3333, 0.2422], ["H", 0.1667, 0.6667, 0.2664], ["H", 0.3333, 0.0, 0.2664], ["H", 0.1667, 0.1667, 0.2664], ["H", 0.3333, 0.5, 0.2664], ["H", 0.5, 0.8333, 0.2664], ["H", 0.5, 0.3333, 0.2664], ["H", 0.6667, 0.6667, 0.2664], ["H", 0.8333, 0.0, 0.2664], ["H", 0.6667, 0.1667, 0.2664], ["H", 0.8333, 0.5, 0.2664], ["H", 0.0, 0.8333, 0.2664], ["H", 0.0, 0.3333, 0.2664], ["Be", 0.4902, 0.8405, 0.6716], ["O", 0.8525, 0.5302, 0.7064], ["O", 0.4898, 0.3185, 0.8506], ["Be", 0.8612, 0.3529, 0.863], ["Be", 0.2066, 0.903, 0.7835], ["Be", 0.7889, 0.8625, 0.7316], ["Be", 0.9854, 0.2555, 0.9472], ["O", 0.3827, 0.2962, 0.7182], ["O", 0.8804, 0.7875, 0.7264], ["O", 0.559, 0.738, 0.807], ["Be", 0.8164, 0.1039, 0.8476], ["Be", 0.4314, 0.2208, 0.8791], ["Be", 0.5719, 0.8415, 0.833], ["O", 0.039, 0.1105, 0.7953], ["O", 0.6321, 0.5763, 0.705], ["O", 0.1268, 0.0798, 0.9021], ["Be", 0.8073, 0.2722, 0.6824], ["O", 0.2261, 0.352, 0.8863], ["Be", 0.6474, 0.5907, 0.8851], ["O", 0.8529, 0.6597, 0.963], ["Be", 0.9899, 0.8117, 0.8528], ["O", 0.9538, 0.0909, 0.8571], ["O", 0.841, 0.856, 0.8192], ["Be", 0.0111, 0.9618, 0.8124], ["O", 0.3549, 0.1793, 0.9637], ["O", 0.5253, 0.4884, 0.96], ["O", 0.6866, 0.5796, 0.8498], ["O", 0.821, 0.1493, 0.6591], ["O", 0.3726, 0.061, 0.8713], ["O", 0.977, 0.3792, 0.6934], ["O", 0.7244, 0.0124, 0.9159], ["O", 0.0341, 0.5301, 0.9629], ["O", 0.7675, 0.1913, 0.871], ["Ca", 0.0721, 0.9756, 0.6961], ["O", 0.4454, 0.8708, 0.839], ["O", 0.9472, 0.9832, 0.6567], ["Be", 0.6378, 0.5893, 0.6714], ["O", 0.6686, 0.4181, 0.7515], ["Be", 0.4094, 0.6866, 0.7201], ["O", 0.065, 0.9021, 0.7844], ["O", 0.1673, 0.0972, 0.741], ["O", 0.3938, 0.6695, 0.7562], ["Be", 0.2089, 0.2589, 0.7295], ["Be", 0.2452, 0.2362, 0.9031], ["O", 0.1839, 0.8442, 0.657], ["Ca", 0.8498, 0.8674, 0.9282], ["Ca", 0.6221, 0.0332, 0.7342], ["Be", 0.693, 0.004, 0.95], ["O", 0.9705, 0.275, 0.914], ["Be", 0.7916, 0.6358, 0.7136], ["O", 0.3205, 0.9918, 0.8088], ["O", 0.5732, 0.1614, 0.8106], ["O", 0.4288, 0.1655, 0.759], ["Be", 0.0929, 0.0469, 0.7702], ["Be", 0.324, 0.1218, 0.7299], ["Be", 0.3903, 0.8252, 0.9473], ["Be", 0.3398, 0.51, 0.8951], ["O", 0.0077, 0.0005, 0.9626], ["Be", 0.6341, 0.5268, 0.7673], ["O", 0.475, 0.8344, 0.7064], ["Be", 0.204, 0.7026, 0.9024], ["Be", 0.4707, 0.3145, 0.9456], ["O", 0.8381, 0.1599, 0.9646], ["Be", 0.8283, 0.1562, 0.9008], ["O", 0.3527, 0.6777, 0.6559], ["Be", 0.7918, 0.6847, 0.8226], ["Be", 0.3205, 0.7461, 0.7761], ["O", 0.7344, 0.3554, 0.6569], ["O", 0.3783, 0.4716, 0.8266], ["O", 0.8368, 0.1727, 0.8123], ["Be", 0.8884, 0.5982, 0.9035], ["Be", 0.3372, 0.9984, 0.6727], ["Be", 0.8089, 0.9924, 0.6719], ["Be", 0.2735, 0.0097, 0.8438], ["Be", 0.0405, 0.3631, 0.7515], ["Ca", 0.9523, 0.6487, 0.7698], ["O", 0.4789, 0.4782, 0.7573], ["Be", 0.9359, 0.1401, 0.7218], ["O", 0.4932, 0.5672, 0.8828], ["Be", 0.2379, 0.8244, 0.7244], ["O", 0.7894, 0.6303, 0.6561], ["O", 0.9145, 0.1914, 0.7533], ["Be", 0.0813, 0.3279, 0.6844], ["Be", 0.495, 0.4772, 0.849], ["Be", 0.8431, 0.5163, 0.6699], ["O", 0.0337, 0.4098, 0.8601], ["O", 0.8998, 0.8462, 0.8761], ["Be", 0.132, 0.6939, 0.6725], ["Be", 0.8307, 0.9149, 0.8526], ["O", 0.0822, 0.2107, 0.7044], ["Ca", 0.5347, 0.9765, 0.8853], ["Be", 0.3448, 0.501, 0.756], ["O", 0.8855, 0.5069, 0.8762], ["O", 0.7378, 0.5844, 0.9124], ["Be", 0.3969, 0.606, 0.8127], ["O", 0.7661, 0.3781, 0.8307], ["Be", 0.1846, 0.5287, 0.9481], ["O", 0.0027, 0.5679, 0.6543], ["Be", 0.5431, 0.7996, 0.7738], ["Be", 0.4654, 0.9683, 0.8108], ["Be", 0.0478, 0.559, 0.8638], ["Ca", 0.1437, 0.3025, 0.8345], ["O", 0.681, 0.8574, 0.9635], ["O", 0.9363, 0.678, 0.8314], ["O", 0.4704, 0.9749, 0.6572], ["O", 0.2973, 0.9811, 0.7092], ["Be", 0.7445, 0.2431, 0.8124], ["O", 0.2128, 0.5471, 0.9113], ["Be", 0.7432, 0.3819, 0.7252], ["Be", 0.0084, 0.5178, 0.7152], ["O", 0.1877, 0.7016, 0.8649], ["Be", 0.9175, 0.1445, 0.7862], ["O", 0.1951, 0.3858, 0.6575], ["O", 0.3276, 0.6718, 0.9636], ["O", 0.3221, 0.1279, 0.6583], ["O", 0.1113, 0.9708, 0.8432], ["Be", 0.097, 0.3862, 0.8937], ["O", 0.3431, 0.8367, 0.9158], ["O", 0.997, 0.479, 0.7501], ["O", 0.6946, 0.9321, 0.8531], ["O", 0.6532, 0.857, 0.6571], ["O", 0.0436, 0.6908, 0.9157], ["O", 0.4868, 0.9101, 0.7799], ["O", 0.1603, 0.8204, 0.9652], ["O", 0.3718, 0.5406, 0.7054], ["O", 0.7082, 0.239, 0.711], ["Be", 0.7206, 0.7819, 0.7915], ["O", 0.6582, 0.3603, 0.9598], ["O", 0.4079, 0.2697, 0.9108], ["O", 0.1932, 0.3726, 0.7529], ["O", 0.2766, 0.653, 0.8081], ["Be", 0.0354, 0.0206, 0.874], ["O", 0.491, 0.5226, 0.6549], ["O", 0.22, 0.8018, 0.7607], ["Be", 0.6992, 0.5282, 0.9476], ["Be", 0.0291, 0.6771, 0.9509], ["O", 0.5142, 0.9759, 0.9622], ["O", 0.1439, 0.6823, 0.7062], ["Be", 0.4407, 0.1261, 0.7899], ["Be", 0.8123, 0.5326, 0.8472], ["O", 0.7021, 0.8524, 0.7608], ["Be", 0.5952, 0.2895, 0.8337], ["Be", 0.4696, 0.4734, 0.7159], ["Ca", 0.2461, 0.9938, 0.9275], ["O", 0.7379, 0.6407, 0.7886], ["Be", 0.3498, 0.5302, 0.6703], ["Be", 0.4904, 0.3268, 0.7473], ["O", 0.1448, 0.358, 0.9618], ["Be", 0.2896, 0.7345, 0.8381], ["O", 0.8152, 0.9911, 0.7089]]}, "structure_after_r2scan": {"lattice_angstrom": [[9.228, 5.328, 0.0], [-9.228, 5.328, 0.0], [0.0, 0.0, 44.194]], "sites_fractional": [["Si", 0.999, 0.5097, 0.6189], ["Si", 0.1668, 0.8351, 0.6194], ["Si", 0.9889, 0.9966, 0.6208], ["Si", 0.1673, 0.3391, 0.6206], ["Si", 0.3346, 0.6681, 0.6182], ["Si", 0.3292, 0.1596, 0.6227], ["Si", 0.4958, 0.4996, 0.6179], ["Si", 0.6616, 0.836, 0.6196], ["Si", 0.4929, 0.9956, 0.6202], ["Si", 0.6751, 0.3335, 0.6213], ["Si", 0.825, 0.6617, 0.6191], ["Si", 0.8281, 0.1627, 0.6215], ["C", 0.1686, 0.6694, 0.6051], ["C", 0.3309, 0.9995, 0.605], ["C", 0.1631, 0.1665, 0.6084], ["C", 0.3309, 0.4998, 0.6043], ["C", 0.4978, 0.8342, 0.6047], ["C", 0.5005, 0.3311, 0.6086], ["C", 0.6634, 0.6688, 0.6055], ["C", 0.8287, 0.0003, 0.6051], ["C", 0.6627, 0.163, 0.6069], ["C", 0.8309, 0.5007, 0.6041], ["C", 0.9961, 0.8315, 0.6072], ["C", 0.9962, 0.3353, 0.6081], ["Si", 0.1673, 0.6674, 0.5627], ["Si", 0.3331, 0.9999, 0.563], ["Si", 0.1661, 0.1665, 0.5643], ["Si", 0.3327, 0.4998, 0.5624], ["Si", 0.4999, 0.8338, 0.5626], ["Si", 0.5002, 0.3321, 0.5641], ["Si", 0.6664, 0.6676, 0.5628], ["Si", 0.8323, 0.0002, 0.563], ["Si", 0.6657, 0.1657, 0.5637], ["Si", 0.8326, 0.4999, 0.5624], ["Si", 0.9993, 0.8329, 0.5635], ["Si", 0.9989, 0.3333, 0.5639], ["C", 0.1667, 0.5, 0.549], ["C", 0.3333, 0.8333, 0.549], ["C", 0.1667, 1.0, 0.549], ["C", 0.3333, 0.3333, 0.549], ["C", 0.5, 0.6667, 0.549], ["C", 0.5, 0.1667, 0.549], ["C", 0.6667, 0.5, 0.549], ["C", 0.8333, 0.8333, 0.549], ["C", 0.6667, 1.0, 0.549], ["C", 0.8333, 0.3333, 0.549], ["C", 0.0, 0.6667, 0.549], ["C", 0.0, 0.1667, 0.549], ["Si", 0.1667, 0.5, 0.5061], ["Si", 0.3333, 0.8333, 0.5061], ["Si", 0.1667, 1.0, 0.5061], ["Si", 0.3333, 0.3333, 0.5061], ["Si", 0.5, 0.6667, 0.5061], ["Si", 0.5, 0.1667, 0.5061], ["Si", 0.6667, 0.5, 0.5061], ["Si", 0.8333, 0.8333, 0.5061], ["Si", 0.6667, 1.0, 0.5061], ["Si", 0.8333, 0.3333, 0.5061], ["Si", 0.0, 0.6667, 0.5061], ["Si", 0.0, 0.1667, 0.5061], ["C", 0.1667, 0.6667, 0.4919], ["C", 0.3333, 0.0, 0.4919], ["C", 0.1667, 0.1667, 0.4919], ["C", 0.3333, 0.5, 0.4919], ["C", 0.5, 0.8333, 0.4919], ["C", 0.5, 0.3333, 0.4919], ["C", 0.6667, 0.6667, 0.4919], ["C", 0.8333, 0.0, 0.4919], ["C", 0.6667, 0.1667, 0.4919], ["C", 0.8333, 0.5, 0.4919], ["C", 0.0, 0.8333, 0.4919], ["C", 0.0, 0.3333, 0.4919], ["Si", 0.1667, 0.6667, 0.4492], ["Si", 0.3333, 0.0, 0.4492], ["Si", 0.1667, 0.1667, 0.4492], ["Si", 0.3333, 0.5, 0.4492], ["Si", 0.5, 0.8333, 0.4492], ["Si", 0.5, 0.3333, 0.4492], ["Si", 0.6667, 0.6667, 0.4492], ["Si", 0.8333, 0.0, 0.4492], ["Si", 0.6667, 0.1667, 0.4492], ["Si", 0.8333, 0.5, 0.4492], ["Si", 0.0, 0.8333, 0.4492], ["Si", 0.0, 0.3333, 0.4492], ["C", 1.0, 0.5, 0.435], ["C", 0.1667, 0.8333, 0.435], ["C", 0.0, 0.0, 0.435], ["C", 0.1667, 0.3333, 0.435], ["C", 0.3333, 0.6667, 0.435], ["C", 0.3333, 0.1667, 0.435], ["C", 0.5, 0.5, 0.435], ["C", 0.6667, 0.8333, 0.435], ["C", 0.5, 1.0, 0.435], ["C", 0.6667, 0.3333, 0.435], ["C", 0.8333, 0.6667, 0.435], ["C", 0.8333, 0.1667, 0.435], ["Si", 1.0, 0.5, 0.3922], ["Si", 0.1667, 0.8333, 0.3922], ["Si", 0.0, 0.0, 0.3922], ["Si", 0.1667, 0.3333, 0.3922], ["Si", 0.3333, 0.6667, 0.3922], ["Si", 0.3333, 0.1667, 0.3922], ["Si", 0.5, 0.5, 0.3922], ["Si", 0.6667, 0.8333, 0.3922], ["Si", 0.5, 1.0, 0.3922], ["Si", 0.6667, 0.3333, 0.3922], ["Si", 0.8333, 0.6667, 0.3922], ["Si", 0.8333, 0.1667, 0.3922], ["C", 0.1667, 0.6667, 0.3779], ["C", 0.3333, 0.0, 0.3779], ["C", 0.1667, 0.1667, 0.3779], ["C", 0.3333, 0.5, 0.3779], ["C", 0.5, 0.8333, 0.3779], ["C", 0.5, 0.3333, 0.3779], ["C", 0.6667, 0.6667, 0.3779], ["C", 0.8333, 0.0, 0.3779], ["C", 0.6667, 0.1667, 0.3779], ["C", 0.8333, 0.5, 0.3779], ["C", 0.0, 0.8333, 0.3779], ["C", 0.0, 0.3333, 0.3779], ["H", 0.1667, 0.6667, 0.3537], ["H", 0.3333, 0.0, 0.3537], ["H", 0.1667, 0.1667, 0.3537], ["H", 0.3333, 0.5, 0.3537], ["H", 0.5, 0.8333, 0.3537], ["H", 0.5, 0.3333, 0.3537], ["H", 0.6667, 0.6667, 0.3537], ["H", 0.8333, 0.0, 0.3537], ["H", 0.6667, 0.1667, 0.3537], ["H", 0.8333, 0.5, 0.3537], ["H", 0.0, 0.8333, 0.3537], ["H", 0.0, 0.3333, 0.3537], ["Si", 0.0061, 0.5028, 0.0005], ["Si", 0.1675, 0.8322, 0.0017], ["Si", 0.0022, 0.0009, 0.999], ["Si", 0.166, 0.3346, 0.9995], ["Si", 0.3358, 0.6667, 0.0015], ["Si", 0.3371, 0.1679, 0.0004], ["Si", 0.5056, 0.4975, 0.9977], ["Si", 0.6714, 0.8347, 0.0005], ["Si", 0.5026, 0.9954, 0.9995], ["Si", 0.6665, 0.3353, 0.9977], ["Si", 0.8398, 0.6677, 0.0006], ["Si", 0.8348, 0.1648, 0.0018], ["C", 0.17, 0.6668, 0.0158], ["C", 0.3366, 0.9994, 0.0136], ["C", 0.1691, 0.1689, 0.0133], ["C", 0.3372, 0.4987, 0.0125], ["C", 0.5025, 0.8316, 0.0149], ["C", 0.503, 0.334, 0.0145], ["C", 0.6696, 0.6656, 0.013], ["C", 0.8361, 0.0, 0.0154], ["C", 0.6664, 0.1672, 0.0126], ["C", 0.8359, 0.4982, 0.0135], ["C", 0.0021, 0.8346, 0.0148], ["C", 0.0009, 0.3339, 0.0146], ["Si", 0.167, 0.6666, 0.0576], ["Si", 0.3341, 0.9998, 0.0567], ["Si", 0.1668, 0.1673, 0.0564], ["Si", 0.3344, 0.4991, 0.0563], ["Si", 0.5003, 0.8331, 0.0572], ["Si", 0.5008, 0.3338, 0.0567], ["Si", 0.6669, 0.6662, 0.0564], ["Si", 0.834, 0.9997, 0.0572], ["Si", 0.6659, 0.167, 0.0563], ["Si", 0.8334, 0.499, 0.0566], ["Si", 0.9998, 0.8336, 0.057], ["Si", 0.0001, 0.3334, 0.0571], ["C", 0.1667, 0.5, 0.0711], ["C", 0.3333, 0.8333, 0.0711], ["C", 0.1667, 1.0, 0.0711], ["C", 0.3333, 0.3333, 0.0711], ["C", 0.5, 0.6667, 0.0711], ["C", 0.5, 0.1667, 0.0711], ["C", 0.6667, 0.5, 0.0711], ["C", 0.8333, 0.8333, 0.0711], ["C", 0.6667, 1.0, 0.0711], ["C", 0.8333, 0.3333, 0.0711], ["C", 0.0, 0.6667, 0.0711], ["C", 0.0, 0.1667, 0.0711], ["Si", 0.1667, 0.5, 0.1139], ["Si", 0.3333, 0.8333, 0.1139], ["Si", 0.1667, 1.0, 0.1139], ["Si", 0.3333, 0.3333, 0.1139], ["Si", 0.5, 0.6667, 0.1139], ["Si", 0.5, 0.1667, 0.1139], ["Si", 0.6667, 0.5, 0.1139], ["Si", 0.8333, 0.8333, 0.1139], ["Si", 0.6667, 1.0, 0.1139], ["Si", 0.8333, 0.3333, 0.1139], ["Si", 0.0, 0.6667, 0.1139], ["Si", 0.0, 0.1667, 0.1139], ["C", 0.1667, 0.6667, 0.1282], ["C", 0.3333, 0.0, 0.1282], ["C", 0.1667, 0.1667, 0.1282], ["C", 0.3333, 0.5, 0.1282], ["C", 0.5, 0.8333, 0.1282], ["C", 0.5, 0.3333, 0.1282], ["C", 0.6667, 0.6667, 0.1282], ["C", 0.8333, 0.0, 0.1282], ["C", 0.6667, 0.1667, 0.1282], ["C", 0.8333, 0.5, 0.1282], ["C", 0.0, 0.8333, 0.1282], ["C", 0.0, 0.3333, 0.1282], ["Si", 0.1667, 0.6667, 0.1709], ["Si", 0.3333, 0.0, 0.1709], ["Si", 0.1667, 0.1667, 0.1709], ["Si", 0.3333, 0.5, 0.1709], ["Si", 0.5, 0.8333, 0.1709], ["Si", 0.5, 0.3333, 0.1709], ["Si", 0.6667, 0.6667, 0.1709], ["Si", 0.8333, 0.0, 0.1709], ["Si", 0.6667, 0.1667, 0.1709], ["Si", 0.8333, 0.5, 0.1709], ["Si", 0.0, 0.8333, 0.1709], ["Si", 0.0, 0.3333, 0.1709], ["C", 1.0, 0.5, 0.185], ["C", 0.1667, 0.8333, 0.185], ["C", 0.0, 0.0, 0.185], ["C", 0.1667, 0.3333, 0.185], ["C", 0.3333, 0.6667, 0.185], ["C", 0.3333, 0.1667, 0.185], ["C", 0.5, 0.5, 0.185], ["C", 0.6667, 0.8333, 0.185], ["C", 0.5, 1.0, 0.185], ["C", 0.6667, 0.3333, 0.185], ["C", 0.8333, 0.6667, 0.185], ["C", 0.8333, 0.1667, 0.185], ["Si", 1.0, 0.5, 0.2279], ["Si", 0.1667, 0.8333, 0.2279], ["Si", 0.0, 0.0, 0.2279], ["Si", 0.1667, 0.3333, 0.2279], ["Si", 0.3333, 0.6667, 0.2279], ["Si", 0.3333, 0.1667, 0.2279], ["Si", 0.5, 0.5, 0.2279], ["Si", 0.6667, 0.8333, 0.2279], ["Si", 0.5, 1.0, 0.2279], ["Si", 0.6667, 0.3333, 0.2279], ["Si", 0.8333, 0.6667, 0.2279], ["Si", 0.8333, 0.1667, 0.2279], ["C", 0.1667, 0.6667, 0.2422], ["C", 0.3333, 0.0, 0.2422], ["C", 0.1667, 0.1667, 0.2422], ["C", 0.3333, 0.5, 0.2422], ["C", 0.5, 0.8333, 0.2422], ["C", 0.5, 0.3333, 0.2422], ["C", 0.6667, 0.6667, 0.2422], ["C", 0.8333, 0.0, 0.2422], ["C", 0.6667, 0.1667, 0.2422], ["C", 0.8333, 0.5, 0.2422], ["C", 0.0, 0.8333, 0.2422], ["C", 0.0, 0.3333, 0.2422], ["H", 0.1667, 0.6667, 0.2664], ["H", 0.3333, 0.0, 0.2664], ["H", 0.1667, 0.1667, 0.2664], ["H", 0.3333, 0.5, 0.2664], ["H", 0.5, 0.8333, 0.2664], ["H", 0.5, 0.3333, 0.2664], ["H", 0.6667, 0.6667, 0.2664], ["H", 0.8333, 0.0, 0.2664], ["H", 0.6667, 0.1667, 0.2664], ["H", 0.8333, 0.5, 0.2664], ["H", 0.0, 0.8333, 0.2664], ["H", 0.0, 0.3333, 0.2664], ["Be", 0.486, 0.8313, 0.6717], ["O", 0.8474, 0.5157, 0.7064], ["O", 0.4897, 0.3042, 0.8504], ["Be", 0.8634, 0.3368, 0.8632], ["Be", 0.2111, 0.888, 0.7831], ["Be", 0.7904, 0.8499, 0.7314], ["Be", 0.9866, 0.2419, 0.9476], ["O", 0.3812, 0.288, 0.7187], ["O", 0.8781, 0.7716, 0.7258], ["O", 0.563, 0.7227, 0.807], ["Be", 0.8193, 0.0864, 0.848], ["Be", 0.4341, 0.2074, 0.8791], ["Be", 0.5759, 0.8249, 0.8332], ["O", 0.0406, 0.0936, 0.7953], ["O", 0.626, 0.5625, 0.7043], ["O", 0.1337, 0.066, 0.902], ["Be", 0.8058, 0.2613, 0.6823], ["O", 0.2284, 0.3386, 0.887], ["Be", 0.65, 0.5756, 0.8856], ["O", 0.8479, 0.6569, 0.9631], ["Be", 0.9945, 0.7946, 0.8535], ["O", 0.9578, 0.0744, 0.8573], ["O", 0.8451, 0.8395, 0.8194], ["Be", 0.0151, 0.9455, 0.8124], ["O", 0.3532, 0.1755, 0.9639], ["O", 0.5247, 0.4841, 0.9602], ["O", 0.6888, 0.5639, 0.8503], ["O", 0.8191, 0.1413, 0.659], ["O", 0.3788, 0.0482, 0.871], ["O", 0.9748, 0.3684, 0.6931], ["O", 0.725, 0.0008, 0.9163], ["O", 0.0341, 0.5259, 0.963], ["O", 0.7702, 0.1749, 0.871], ["Ca", 0.0707, 0.9615, 0.695], ["O", 0.4498, 0.8552, 0.8389], ["O", 0.9467, 0.9774, 0.6567], ["Be", 0.639, 0.5896, 0.6708], ["O", 0.6639, 0.4029, 0.7509], ["Be", 0.4091, 0.6704, 0.7203], ["O", 0.0696, 0.8876, 0.784], ["O", 0.1635, 0.0833, 0.7402], ["O", 0.3994, 0.6522, 0.7562], ["Be", 0.2054, 0.2467, 0.7296], ["Be", 0.249, 0.2234, 0.9036], ["O", 0.1797, 0.8379, 0.6572], ["Ca", 0.8489, 0.855, 0.9296], ["Ca", 0.6233, 0.0199, 0.7345], ["Be", 0.6962, 0.9987, 0.9503], ["O", 0.9726, 0.2609, 0.9142], ["Be", 0.785, 0.619, 0.7136], ["O", 0.3235, 0.9744, 0.8088], ["O", 0.5754, 0.1465, 0.8103], ["O", 0.4227, 0.1517, 0.7595], ["Be", 0.0943, 0.0317, 0.77], ["Be", 0.3214, 0.1075, 0.7301], ["Be", 0.3951, 0.8171, 0.9473], ["Be", 0.3421, 0.4968, 0.8956], ["O", 0.0025, 0.0036, 0.9628], ["Be", 0.631, 0.5051, 0.7699], ["O", 0.4697, 0.8197, 0.7069], ["Be", 0.208, 0.6919, 0.9023], ["Be", 0.474, 0.3091, 0.9464], ["O", 0.8355, 0.155, 0.9646], ["Be", 0.8297, 0.1432, 0.9012], ["O", 0.3501, 0.6719, 0.6557], ["Be", 0.7957, 0.668, 0.823], ["Be", 0.3239, 0.73, 0.7756], ["O", 0.7308, 0.3487, 0.6568], ["O", 0.3774, 0.4615, 0.8288], ["O", 0.8375, 0.1543, 0.8127], ["Be", 0.89, 0.584, 0.9041], ["Be", 0.3373, 0.993, 0.6726], ["Be", 0.8078, 0.984, 0.6716], ["Be", 0.2773, 0.9933, 0.8438], ["Be", 0.0409, 0.3502, 0.7519], ["Ca", 0.955, 0.6389, 0.7676], ["O", 0.4711, 0.4496, 0.7647], ["Be", 0.9353, 0.1279, 0.7219], ["O", 0.4961, 0.5521, 0.8837], ["Be", 0.2432, 0.8132, 0.7237], ["O", 0.7896, 0.6265, 0.6563], ["O", 0.9144, 0.1778, 0.7536], ["Be", 0.0799, 0.3182, 0.6841], ["Be", 0.4955, 0.4633, 0.85], ["Be", 0.8404, 0.5075, 0.6697], ["O", 0.0359, 0.3951, 0.8602], ["O", 0.9041, 0.8308, 0.8766], ["Be", 0.1282, 0.6865, 0.6723], ["Be", 0.8343, 0.8972, 0.8529], ["O", 0.0808, 0.2013, 0.7042], ["Ca", 0.5382, 0.9629, 0.8851], ["Be", 0.3478, 0.4813, 0.7584], ["O", 0.8871, 0.4902, 0.8771], ["O", 0.7391, 0.5694, 0.9127], ["Be", 0.3996, 0.5924, 0.8129], ["O", 0.7669, 0.3602, 0.8316], ["Be", 0.1842, 0.5195, 0.9484], ["O", 0.9998, 0.5607, 0.6544], ["Be", 0.5478, 0.7843, 0.774], ["Be", 0.4684, 0.9521, 0.8106], ["Be", 0.0501, 0.5446, 0.8639], ["Ca", 0.1454, 0.2861, 0.8352], ["O", 0.6787, 0.8515, 0.9639], ["O", 0.9384, 0.66, 0.8322], ["O", 0.4681, 0.968, 0.6574], ["O", 0.2986, 0.9715, 0.709], ["Be", 0.7461, 0.2259, 0.813], ["O", 0.2142, 0.5354, 0.9114], ["Be", 0.7361, 0.366, 0.7245], ["Be", 0.0074, 0.5048, 0.7147], ["O", 0.1903, 0.6881, 0.8646], ["Be", 0.9187, 0.1276, 0.7864], ["O", 0.1927, 0.3788, 0.6572], ["O", 0.3268, 0.6653, 0.9638], ["O", 0.3197, 0.1222, 0.6585], ["O", 0.1152, 0.9535, 0.8431], ["Be", 0.0995, 0.3728, 0.8942], ["O", 0.3467, 0.8259, 0.9157], ["O", 0.999, 0.4669, 0.7497], ["O", 0.698, 0.9139, 0.8536], ["O", 0.6517, 0.8495, 0.6572], ["O", 0.0467, 0.6808, 0.9153], ["O", 0.4915, 0.8952, 0.7797], ["O", 0.1583, 0.8177, 0.965], ["O", 0.3665, 0.5262, 0.7041], ["O", 0.7049, 0.2237, 0.7106], ["Be", 0.7253, 0.7658, 0.7917], ["O", 0.6555, 0.3541, 0.9601], ["O", 0.4131, 0.2578, 0.9108], ["O", 0.1932, 0.3595, 0.7532], ["O", 0.2794, 0.6393, 0.8075], ["Be", 0.0388, 0.0041, 0.8746], ["O", 0.4898, 0.5178, 0.6549], ["O", 0.2261, 0.7888, 0.7601], ["Be", 0.6985, 0.5217, 0.9481], ["Be", 0.0364, 0.6722, 0.9505], ["O", 0.5104, 0.9712, 0.9621], ["O", 0.1401, 0.6721, 0.7059], ["Be", 0.4419, 0.1118, 0.79], ["Be", 0.8137, 0.5154, 0.848], ["O", 0.7069, 0.8383, 0.7611], ["Be", 0.5953, 0.2737, 0.8338], ["Be", 0.4602, 0.4515, 0.7089], ["Ca", 0.2607, 0.9894, 0.928], ["O", 0.7434, 0.6252, 0.7889], ["Be", 0.3449, 0.5244, 0.6691], ["Be", 0.4832, 0.3167, 0.7488], ["O", 0.1438, 0.3518, 0.9621], ["Be", 0.2921, 0.7198, 0.8377], ["O", 0.8148, 0.979, 0.7089]]}, "definitions": "The barrier for holes is the channel's valence edge less the insulator's, and that for electrons is the insulator's conduction edge less the channel's. By our own rule, the glass's valence edge passes over one filled level for every 20 anions, which in oxides usually puts it 0.2 to 0.7 eV under the highest, and with nitrogen can put it further. Its conduction edge passes over up to as many empty levels that are spread over fewer than ten atoms.", "run_times": ["r²SCAN and HSE06 on the channel's crystal (8 atoms): 8 s on 16 vCPUs (Intel Xeon).", "melt, quench and vibrations of the glass with PET-MAD, 6 runs (146 atoms): 3,150 to 4,422 s each on 4 vCPUs (AMD EPYC).", "r²SCAN relaxation of the glass in the DFT code, 6 runs (146 atoms): 110 to 325 s each on 16 vCPUs (Intel Xeon).", "levels of the glass in the DFT code, once with HSE06 and twice with dielectric-dependent PBE0, 6 runs (146 atoms): 280 to 797 s each on 16 vCPUs (Intel Xeon).", "melt and quench of the insulator on the channel with PET-MAD, 10 runs (318 atoms): 688 to 2,479 s each on 16 vCPUs (AMD EPYC, Intel Xeon).", "r²SCAN relaxation of the stack in the DFT code, 10 runs (414 atoms): 169 to 435 s each on 16 vCPUs (Intel Xeon)."]}